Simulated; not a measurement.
{"reaction": "SnCl3(OH) → SnCl2(OH) + Cl", "what": "Loss of Cl from trichloro(hydroxo)tin as a radical, in the gas", "ligands": {"OH": "hydroxo"}, "about": "Each species is calculated as one uncharged molecule in vacuum, in its lowest form found, whatever its form in a real solid, liquid or vapour. Molecules are chosen to fill series, and some have never been made.", "series": ["Loss of Cl from MCl3(OH) as a radical, in the gas", "Loss of X from Sn(OH)X3 as a radical, in the gas", "Loss of Cl from SnCl3Z as a radical, in the gas", "Loss of Cl from SnClₙ(OH)₄₋ₙ as a radical, in the gas"], "method": {"program": "The DFT code, in Gaussian basis sets, with all electrons and scalar relativity (X2C).", "structures": "Shapes, conformers and spins were searched with the learned potential OrbMol-v2. The lowest few of each spin were then relaxed in PBE0-D3(BJ), which also gave the harmonic vibrations. That used x2c-TZVPPall on C and H, and the energies' basis on other atoms.", "energies": "Single points on those structures, each with a search for lower electronic states, in x2c-TZVPPall (quadruple zeta from K on) with added diffuse functions, and with no counterpoise correction. Open shells are unrestricted, and so is a singlet where that lowers it. Each species has the spin that is lowest in ωB97M-V, which is the main method. ωB97M(2) is a double hybrid.", "CCSD(T)": "On restricted Hartree–Fock orbitals, in x2c-TZVPPall, plus MP2's change on going to x2c-QZVPPall with added diffuse functions. Hf to Hg instead have cc-pwCVTZ-PP and cc-pwCVQZ-PP, with core potentials. The valence is correlated, with any shells just under it, and the rest is frozen. It isn't extrapolated to a complete basis.", "thermal_terms": "An ideal gas at 1 bar, of rigid rotors with PBE0-D3(BJ)'s unscaled harmonic vibrations. The entropy of modes under about 100 cm⁻¹ is damped by Grimme's formula. Only one conformer counts, so entropies and free energies of floppy molecules are rough. All the methods share these terms, and the spin–orbit shift.", "charges_and_bond_orders": "Intrinsic charges and spin populations come from the DFT code's own form of intrinsic atomic orbitals, and bond orders are Wiberg–Mayer indices in similar orbitals.", "spin_orbit_coupling": "Its shift is that of self-consistent two-component PBE0, in a triple-zeta basis with spin–orbit core potentials on heavy atoms. A light degenerate radical has its first-order lowering instead, and a free F, Cl or Br atom has its hydride's shift plus that lowering (an atom's from the DFT code's built-in PBE atom)."}, "check_against_measurements": "On 36 measured main-group bond enthalpies (nearly all to H, halogens or alkyls, and none of them to Ga or In), ωB97M-V is off by a mean of 10 kJ/mol (3.1%), and passes the marks that were set beforehand. Its changes between like molecules are 18% off, and 40 of the 40 clear ones have the right sign. The other methods' mean errors are PBE0-D3(BJ) 4.7% on 39, r²SCAN-D4 5.4% on 39, ωB97M(2) 3.3%, CCSD(T) 3.3% on 38. Cases that the two ωB97M functionals were probably fitted to don't count for those.", "check_of_the_search": "Of 139 random reactions that were searched again, with 2.5 times the effort and other random starts, 0 of 263 species and 2 of 32 saddles came out over 4 kJ/mol lower. The largest fall in a barrier was 41 kJ/mol (13%). The reaction enthalpies moved by a mean of 0.1 kJ/mol (0.04%). That leaves out 1 whose repeat hadn't ended.", "products_less_reactants": {"enthalpy_at_298_K_kJ_per_mol": {"ωB97M-V": 353.1, "PBE0-D3(BJ)": 345.8, "r²SCAN-D4": 343.5, "ωB97M(2)": 355.7, "CCSD(T)": 350.8}, "agreement": "The 5 values agree on its sign. They span 12 kJ/mol, or 3% of ωB97M-V's.", "its_parts_kJ_per_mol": {"ωB97M-V electronic energy": 359.5, "spin–orbit shift": -3.8, "PBE0-D3(BJ) zero-point energy": -4.1, "heating to 298 K": 1.4}, "PBE0-D3(BJ)_entropy_at_298_K_J_per_mol_K": 134, "ωB97M-V_Gibbs_energy_at_1_bar_kJ_per_mol": {"298 K": 313, "500 K": 285, "700 K": 256}, "D3(BJ)_dispersion's_part_of_PBE0's_value_kJ_per_mol": 6.2}, "the_broken_bond_in_PBE0-D3(BJ)": {"ligand": "Cl", "distances_Å": {"Sn–Cl": 2.3}, "bond_order": 0.83, "relaxed_force_constant_N_per_m": 242, "ligand's_intrinsic_charge_e": -0.35, "ligand's_Bader_charge_e": -0.54, "electronic_energy_to_part_the_unrelaxed_fragments_kJ_per_mol": 361, "their_relaxation_afterwards_kJ_per_mol": {"the rest": -11, "the ligand": 0}}, "ceilings_on_the_rate": {"method": "A rough ceiling, as no path was searched: the equilibrium constant, times the rate at which the two products would rejoin if every collision of hard spheres 5 Å across did so, and at most kT/h. A barrier to rejoining, a change of spin or the need to line up makes the real rate lower, perhaps by powers of ten. It's the forward rate alone, in the high-pressure limit, so a small molecule at a reactor's pressure can be far slower, and a surface far faster. The rates aren't checked against measurements, and an error of 10 kJ/mol changes one 8-fold at 300 °C. The methods share their entropies, whose error can be tenfold too, and isn't in the spread.", "200 °C": {"log10_of_the_rate_per_s": {"ωB97M-V": -22.0, "PBE0-D3(BJ)": -21.2, "r²SCAN-D4": -21.0, "ωB97M(2)": -22.3, "CCSD(T)": -21.8}, "spread_across_methods_in_powers_of_ten": 1.3, "in_ωB97M-V": {"set_by": "the products' parting", "ΔH_kJ_per_mol": 353, "log10_of_the_prefactor_of_exp(−ΔH/RT)_per_s": 17.0}}, "300 °C": {"log10_of_the_rate_per_s": {"ωB97M-V": -15.2, "PBE0-D3(BJ)": -14.5, "r²SCAN-D4": -14.3, "ωB97M(2)": -15.4, "CCSD(T)": -15.0}, "spread_across_methods_in_powers_of_ten": 1.1, "in_ωB97M-V": {"set_by": "the products' parting", "ΔH_kJ_per_mol": 353, "log10_of_the_prefactor_of_exp(−ΔH/RT)_per_s": 17.0}}, "400 °C": {"log10_of_the_rate_per_s": {"ωB97M-V": -10.4, "PBE0-D3(BJ)": -9.9, "r²SCAN-D4": -9.7, "ωB97M(2)": -10.6, "CCSD(T)": -10.2}, "spread_across_methods_in_powers_of_ten": 0.9, "in_ωB97M-V": {"set_by": "the products' parting", "ΔH_kJ_per_mol": 353, "log10_of_the_prefactor_of_exp(−ΔH/RT)_per_s": 17.0}}}, "species": [{"species": "SnCl3(OH)", "name": "trichloro(hydroxo)tin", "formula": "HCl3OSn", "spin": "singlet", "starts_relaxed": {"by the learned potential": 24, "by DFT, until clearly higher": 4}, "in_PBE0-D3(BJ)": {"bonds_to_the_centre": [{"ligand": "Cl", "count": 3, "distances_Å": {"Sn–Cl": 2.291}, "bond_order": 0.85, "relaxed_force_constant_N_per_m": 212, "ligand's_intrinsic_charge_e": -0.34}, {"ligand": "OH", "count": 1, "distances_Å": {"Sn–O": 1.935}, "bond_order": 0.76, "relaxed_force_constant_N_per_m": 361, "ligand's_intrinsic_charge_e": -0.44}], "angles_degrees": {"Cl–Sn–Cl": [109, 110, 111], "Cl–Sn–O": [109, 110]}, "centre's_charge_e": {"intrinsic": 1.46, "Bader": 2.18}, "dipole_moment_D": 1.3, "highest_filled_level_eV": -9.65, "orbital_gap_eV": 6.81, "zero_point_energy_kJ_per_mol": 43.5, "entropy_at_298_K_J_per_mol_K": 394, "strongest_harmonic_infrared_bands_[cm⁻¹,km/mol]": [[120, 42], [402, 148], [656, 78], [885, 79], [3885, 104]], "atoms_Å": "Sn 0.000 0.000 0.000; Cl 0.208 -1.450 -1.761; Cl -0.083 2.139 -0.809; Cl -1.902 -0.489 1.197; O 1.534 -0.162 1.168; H 1.301 -0.524 2.027"}}, {"species": "SnCl2(OH)", "name": "dichloro(hydroxo)tin", "formula": "HCl2OSn", "spin": "doublet", "⟨S²⟩_in_ωB97M-V": 0.755, "starts_relaxed": {"by the learned potential": 24, "by DFT, until clearly higher": 3}, "in_PBE0-D3(BJ)": {"bonds_to_the_centre": [{"ligand": "Cl", "count": 1, "distances_Å": {"Sn–Cl": 2.331}, "bond_order": 0.9, "relaxed_force_constant_N_per_m": 204, "ligand's_intrinsic_charge_e": -0.34}, {"ligand": "Cl", "count": 1, "distances_Å": {"Sn–Cl": 2.347}, "bond_order": 0.86, "relaxed_force_constant_N_per_m": 196, "ligand's_intrinsic_charge_e": -0.36}, {"ligand": "OH", "count": 1, "distances_Å": {"Sn–O": 1.963}, "bond_order": 0.82, "relaxed_force_constant_N_per_m": 306, "ligand's_intrinsic_charge_e": -0.43}], "angles_degrees": {"Cl–Sn–Cl": [110], "Cl–Sn–O": [104, 107]}, "centre's_charge_e": {"intrinsic": 1.13, "Bader": 1.66}, "centre's_intrinsic_spin_population": 0.58, "dipole_moment_D": 2.43, "highest_filled_level_eV": -7.48, "orbital_gap_eV": 2.75, "zero_point_energy_kJ_per_mol": 39.5, "entropy_at_298_K_J_per_mol_K": 363, "strongest_harmonic_infrared_bands_[cm⁻¹,km/mol]": [[222, 75], [364, 75], [604, 74], [838, 70], [3872, 101]], "atoms_Å": "Sn 0.000 0.000 0.000; Cl 1.141 -1.931 0.634; Cl 1.398 1.866 0.268; O -1.434 0.174 1.329; H -1.717 1.085 1.450"}}, {"species": "Cl", "name": "chlorine atom", "formula": "Cl", "smiles": "[Cl]", "spin": "doublet", "⟨S²⟩_in_ωB97M-V": 0.752}], "run_times": ["search over shapes, conformers and spins, with the learned potential OrbMol-v2, 2 runs (5 to 6 atoms): 22 to 24 s each on 4 vCPUs (AMD EPYC).", "PBE0-D3(BJ) relaxations and vibrations, in the DFT code, 3 runs (1 to 6 atoms): 5 to 363 s each on 4 vCPUs (AMD EPYC, Intel Xeon).", "single points in four functionals, with PBE0's charges and bond orders, in the DFT code, 3 runs (1 to 6 atoms): 7 to 75 s each on 4 vCPUs (AMD EPYC, Intel Xeon).", "PBE0 single points without and with spin–orbit coupling, in the DFT code, 3 runs (2 to 6 atoms): 3 to 28 s each on 4 vCPUs (AMD EPYC).", "CCSD(T) in a triple-zeta basis, and MP2 in a quadruple-zeta one, in the DFT code, 2 runs (5 to 6 atoms): 40 to 95 s each on 8 vCPUs (AMD EPYC).", "CCSD(T) in a triple-zeta basis, and MP2 in a quadruple-zeta one, in the DFT code (1 atoms): 4 s on 4 vCPUs (AMD EPYC).", "PBE0-D3(BJ) single points of the two unrelaxed fragments, in the DFT code (5 atoms): 7 s on 4 vCPUs (AMD EPYC)."]}